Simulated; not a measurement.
{"formula": "SrCaAuSb", "space_group": "F-43m", "property": "Mössbauer parameters", "of": {"nucleus": "121Sb"}, "method": {"name": "r²SCAN+rVV10", "program": "dft", "known_error": "In our tests its isomer shifts missed 16 measured ones by 0.5 mm/s on average, and its quadrupole couplings missed 83 measured ones of various elements, three of them Sb's, by 10% in the median."}, "notes": ["The parameters are for atoms at rest. Velocities are for the γ ray of 37.13 keV.", "The isomer shift is against InSb, from the density at the nucleus by a straight line that is fitted to the measured shifts of 16 sites. In our tests that line put InSb itself at +0.47 mm/s, and not at zero. How well it ranks similar crystals hasn't been tested.", "The values leave out spin–orbit coupling.", "The remaining notes are on the crystal's structure and ground state.", "Without spin–orbit coupling, a narrow gap in r²SCAN+rVV10 of a compound of Sb, Te, Hg or Tl can be too wide as well as too narrow.", "With spin–orbit coupling a gap in r²SCAN+rVV10 is usually too narrow, so it needn't be nearer the real one than the gap without."], "structure": {"cell": {"a": 7.646}, "sites": [["Sr", "4a", 0, 0, 0], ["Ca", "4b", 0.5, 0.5, 0.5], ["Au", "4c", 0.25, 0.25, 0.25], ["Sb", "4d", 0.75, 0.75, 0.75]], "relaxed_in": "r²SCAN+rVV10", "starting_structure": "a calculated one from the Alexandria database"}, "values": {"sites": {"Sb": {"isomer_shift_mm_per_s": 0.8, "quadrupole_coupling_mm_per_s": 0}}}, "ground_state": {"method": "r²SCAN+rVV10", "program": "dft", "energy_above_hull_meV_per_atom": 47, "magnetic_order": "none"}, "notes_on_the_results": {"notes": ["By Löwdin's projections, Sb's valence shell holds 1.52 s and 4.02 p electrons. These counts move charge from anions to cations, so they compare only between sites with like neighbours, and to about 0.03 electron. In a few test crystals an s electron was worth about −19 mm/s of shift, and a p electron +1."]}, "run_times": {"this_property": ["r²SCAN+rVV10 single point with electric field gradients (4 atoms, 7×7×7 k-mesh): 8 s on 4 vCPUs (AMD EPYC).", "r²SCAN+rVV10 single point (4 atoms, 7×7×7 k-mesh): 9 s on 4 vCPUs (AMD EPYC).", "Together these used 68 vCPU-seconds."]}}